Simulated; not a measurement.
{"formula": "Co3Ir", "space_group": "Pmmn", "property": "relaxed structure and formation energy", "method": {"name": "r²SCAN", "program": "dft", "known_error": "On magnetic metals in our tests, it missed measured formation enthalpies by 0.08 eV per atom and volumes by 2% on average. Its competing phases and elements may have used any of our builds. Put on one zero, their energies agreed within 0.13 meV per atom in nine of ten, but about one magnetic run in fifty ended in another state."}, "notes": ["A learned potential took the relaxation's first steps, and DFT finished it. No distortion of lower symmetry was looked for, except any that an order of spins or orbitals brings, so the crystal may be unstable against one.", "The values with spin–orbit coupling rest on a further run, with no atom moved and the spins started along c. All the others leave it out.", "The hull is built from a list of measured and predicted phases of these elements, in the same method. Most of those were relaxed by a learned potential and then loosely by DFT, which in a few left the potential's cell as it was.", "In our tests the cohesive energies of 22 transition metals missed by 0.4 eV per atom on average, and a compound carries its elements' errors in proportion.", "The states at the Fermi level are averaged over about 0.1 eV.", "A label such as Co1 counts that element's sites, in the structure's order.", "The formation energy is relative to ferromagnetic fcc Co (lower in r²SCAN than its usual form) and fcc Ir.", "r²SCAN puts the magnetic metals Cr, Fe and Co too low in energy beside many of their compounds, so one that has been made can seem unstable, most of all where that element is among its competing phases. In our tests, the formation energies of CoSb, Co₂P, Zr₂Co, HfCo₂, FeGe, FeSi and Cr₃Si lay about 0.1 to 0.2 eV per atom above measured ones, but those of Pt's alloys with Cr or Fe (CrPt₃, FePt, FePt₃ and Fe₃Pt) lay about as far below.", "The magnetic orders were compared without spin–orbit coupling, which is strong on Ir, and can change which is lowest.", "r²SCAN can give a metal moments that are too large, or that the real one lacks, and can choose the wrong order."], "caution": "Some of these results are doubtful; see the notes after them.", "values": {"formation_energy_eV_per_atom": 0.019, "energy_above_hull_meV_per_atom": 19, "cohesive_energy_eV_per_atom": 5.31, "band_gap_eV": 0.0, "states_at_fermi_level_per_eV_per_atom": 0.76, "unenhanced_sommerfeld_coefficient_mJ_per_K2_per_mol_of_atoms": 1.79, "density_g_per_cm3": 13.0, "volume_Å3_per_atom": 11.78, "magnetic_order": "ferromagnetic", "kind_of_order_is_decided_in_this_method": true, "net_moment_μB_per_formula_unit": 6.46, "formation_energy_with_spin_orbit_eV_per_atom": 0.017, "band_gap_with_spin_orbit_eV": 0.0, "states_at_fermi_level_with_spin_orbit_per_eV_per_atom": 0.8, "dimensions_of_bonding": 3, "is_polar": false, "nearest_neighbours_Å": {"Co–Co": 2.5, "Co–Ir": 2.55}, "neighbours": {"Co1": "8 Co (2 at 2.50, 4 at 2.53 and 2 at 2.62 Å) and 4 Ir (2 at 2.56 and 2 at 2.57 Å) [anticuboctahedron]", "Co2": "8 Co at 2.50 to 2.62 Å and 4 Ir (2 at 2.55, 1 at 2.56 and 1 at 2.57 Å) [anticuboctahedron]", "Ir": "12 Co (4 at 2.55, 4 at 2.56 and 4 at 2.57 Å) [anticuboctahedron]"}, "shortest_distances_of_other_pairs_Å": {"Ir–Ir": 3.61}, "lowest_mixture_of_other_formulas": [{"formula": "Co", "share_of_atoms": 0.75}, {"formula": "Ir", "share_of_atoms": 0.25}], "energy_above_that_mixture_meV_per_atom": 19}, "structure": {"origin_choice": 2, "cell": {"a": 4.127, "b": 5.147, "c": 4.437}, "sites": [["Co", "2a", 0.25, 0.25, 0.1783], ["Co", "4e", 0.25, 0.4989, 0.6631], ["Ir", "2b", 0.25, 0.75, 0.165]], "relaxed_in": "r²SCAN", "before_relaxation": {"source": "a calculated one from the Alexandria database", "space_group": "Pmmn", "origin_choice": 2, "cell": {"a": 4.137, "b": 5.169, "c": 4.468}, "sites": [["Co", "2a", 0.25, 0.25, 0.174], ["Co", "4e", 0.25, 0.5008, 0.6626], ["Ir", "2b", 0.25, 0.75, 0.1663]]}}, "notes_on_the_results": {"notes": ["Another structure of this formula, one built by analogy with a form of Mn₃Ir, in space group P6_3/mmc, lies 3 meV per atom below the crystal, which counts as a tie, and has nearly the same volume."]}, "run_times": {"relaxation_and_ground_state": ["The learned potential PET-OMat, first guess at the structure, which DFT may not use (8 atoms): 10 s on 4 vCPUs (AMD EPYC).", "r²SCAN single point, 13 runs: from 11 s (8 atoms, 480 k-points, light settings) to 35 s (8 atoms, 480 k-points, spin-polarised, light settings) on 4 vCPUs (AMD EPYC), summing to 5.1 min.", "r²SCAN single point, 19 runs (spin-polarised): from 11 s (16 atoms, 252 k-points, light settings) to 21 s (16 atoms, 448 k-points) on 16 vCPUs (AMD EPYC), summing to 4.5 min.", "r²SCAN relaxation, 4 runs (spin-polarised): from 20 s (8 atoms, 420 k-points, 9 steps) to 30 s (16 atoms, 210 k-points, 5 steps) on 16 vCPUs (AMD EPYC), summing to 1.7 min.", "r²SCAN single point with band energies (8 atoms, 896 k-points, bands at 380 k-points, spin-polarised): 22 s on 16 vCPUs (AMD EPYC).", "r²SCAN single point with density of states (8 atoms, 216 k-points, 1,728-point k-mesh for the density of states, spin-polarised): 12 s on 16 vCPUs (AMD EPYC).", "r²SCAN+SOC single point with density of states (8 atoms, 216 k-points, 1,728-point k-mesh for the density of states): 42 s on 16 vCPUs (AMD EPYC).", "Together these used 2.3 vCPU-hours."]}}